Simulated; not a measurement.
{"formula": "Fe3Al", "space_group": "Fm-3m", "property": "vacancy", "of": {"defect": "Fe vacancy", "site": ["Fe", "8c", 0.25, 0.25, 0.25], "charge": 0}, "method": {"name": "r²SCAN supercell, relaxed in a fixed cell", "program": "dft", "known_error": "In 25 pure metals the vacancy's energy was 0.3 eV from the measured one on average and up to 1.1 eV off; no alloy or metallic compound was checked, and of magnetic compounds only two oxides, whose O vacancies were 0.3 and 0.9 eV too high."}, "notes": ["It is in a ferromagnetic supercell of 64 atoms that repeats every 10.0 Å.", "In the compound the chemical potential of Fe is at most its element's, and wherever it is lower, the vacancy costs less by as much.", "An element's sites are numbered in the order in which the structure lists them.", "The remaining notes are on the crystal's structure and ground state.", "A real form can lie above another if it is made at high pressure or temperature. DFT can also misrank two forms, as r²SCAN puts rutile above anatase, and hcp Co above bcc.", "r²SCAN puts the magnetic metals Cr, Fe and Co too low in energy beside many of their compounds, so one that has been made can seem unstable, most of all where that element is among its competing phases.", "r²SCAN can give a metal moments that are too large, or that the real one lacks, and can choose the wrong order."], "caution": "The crystal's structure or ground state is in some doubt; see the notes after the results.", "structure": {"cell": {"a": 5.785}, "sites": [["Fe", "4a", 0, 0, 0], ["Fe", "8c", 0.25, 0.25, 0.25], ["Al", "4b", 0.5, 0.5, 0.5]], "relaxed_in": "r²SCAN", "starting_structure": "a calculated one from the Materials Project"}, "values": {"formation_energy_with_its_atom_put_in_its_element_eV": 0.46, "the_same_with_no_atom_moved_eV": 1.45, "element_as": "ferromagnetic bcc Fe (space group Im-3m)", "change_of_net_moment_muB": -1.8}, "ground_state": {"method": "r²SCAN", "program": "dft", "energy_above_hull_meV_per_atom": 46, "magnetic_order": "ferromagnetic"}, "notes_on_the_results": {"notes": ["Of the sites that DFT relaxed, the cheapest is Fe2.", "Relaxing moves the nearest atoms: 10 Fe by 0.09 Å outwards on average; 4 Al by 0.57 Å inwards on average. The distances that shorten by 0.4 Å or more, to under 3.6 Å, are 6 Al–Al from 4.09 to 3.16 Å.", "A learned potential (PET-OMat) gave DFT its first guesses, and found no other low minimum by pushing the atoms around this vacancy. From the undistorted crystal, DFT reached the same energy. Also relaxed: Fe1, 0.77 eV higher (its largest move is Fe's 0.19 Å). That comparison is only on the relaxation's coarser k-points.", "The remaining notes are on the crystal's structure and ground state.", "The crystal lies 46 meV per atom above another structure of this formula, one from our own calculations in space group R-3m."]}, "run_times": {"this_property": ["The learned potential PET-OMat, relaxations of a supercell with a vacancy (63 atoms, 2 defect positions): 20 s on 16 vCPUs (Intel Xeon).", "r²SCAN relaxation in a fixed cell, 4 runs (3×3×3 k-mesh, spin-polarised): from 26 s (63 atoms, 3 steps) to 1.9 min (63 atoms, 8 steps) on 16 vCPUs (AMD EPYC), summing to 4.8 min.", "r²SCAN single point, 2 runs (4 atoms, spin-polarised): 7 s (432 k-points) and 10 s (3,456 k-points) on 4 vCPUs (AMD EPYC).", "r²SCAN single point, 3 runs (63 atoms, spin-polarised): from 30 s (3×3×3 k-mesh) to 2.4 min (6×6×6 k-mesh) on 16 vCPUs (AMD EPYC), summing to 3.6 min.", "Together these used 2.3 vCPU-hours.", "Its runs, timed or not, include those on the perfect crystal, but not any shared ones behind its element's energy."]}}